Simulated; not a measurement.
{"formula": "Nd2Te3", "space_group": "Pnma", "property": "relaxed structure and ground state", "method": {"name": "PBEsol", "program": "our DFT code", "in_general": "The crystal is relaxed with density functional theory in our DFT code, a plane-wave PAW code, using PBEsol, a GGA functional, with spin. DFT starts from a learned potential's guess (PET-MAD or PET-OMat) where that lies near the starting structure, and from the starting structure too where the guess goes far. A few collinear magnetic orders are tried wherever a moment survives, and the relaxation keeps the starting symmetry unless such an order lowers it. All this is at 0 K, for perfectly ordered crystals, without zero-point energy, spin–orbit coupling, a Hubbard U or long-range dispersion forces.", "caveats": ["Holding 4f in the core can leave false steps in formation energy against La and Lu, which keep it in the valence. We haven't measured them in PBEsol. A frozen 4f shell overstates the lanthanides' contraction. In our r²SCAN tests against measured cells, insulators' volumes were typically 2% too large with Pr or Nd and 1 to 2% too small with Dy to Tm, against 0.5% too large with Y, La or Lu.", "Our PAW files hold the 4f electrons of Nd in the core, as those of a trivalent ion, so its 4f moments and levels are left out unless a method treats that shell by name."]}, "notes": ["Nd is calculated as trivalent, with its 4f electrons held in the core, so their moment and levels are left out. Its PAW file is pslibrary's, regenerated by Quantum ESPRESSO 7.5's atomic code with an added f projector that was set by agreement with VASP.", "Holding 4f in the core can leave false steps in formation energy against La and Lu, which keep it in the valence. We haven't measured them in PBEsol. A frozen 4f shell overstates the lanthanides' contraction. In our r²SCAN tests against measured cells, insulators' volumes were typically 2% too large with Pr or Nd and 1 to 2% too small with Dy to Tm, against 0.5% too large with Y, La or Lu."], "values": {"volume_Å3_per_atom": 31.3, "density_g_per_cm3": 7.12, "formation_energy_eV_per_atom": -1.472, "band_gap_eV": 0.0, "magnetic_order_without_4f_moments": "none"}, "structure": {"cell": {"a": 12.198, "b": 4.367, "c": 11.752}, "sites": [["Nd", "4c", 0.0176, 0.25, 0.1872], ["Nd", "4c", 0.1973, 0.25, 0.4961], ["Te", "4c", 0.1202, 0.25, 0.9411], ["Te", "4c", 0.2747, 0.25, 0.1999], ["Te", "4c", 0.4586, 0.25, 0.8783]], "relaxed_in": "PBEsol", "starting_structure": "a measured one from the Crystallography Open Database", "before_relaxation": {"space_group": "Pnma", "cell": {"a": 12.186, "b": 4.387, "c": 11.869}, "sites": [["Nd", "4c", 0.0153, 0.25, 0.1876], ["Nd", "4c", 0.196, 0.25, 0.4993], ["Te", "4c", 0.1196, 0.25, 0.9431], ["Te", "4c", 0.274, 0.25, 0.2], ["Te", "4c", 0.4562, 0.25, 0.8764]]}}, "measured": ["Measured at 153 K: a = 12.186 Å, b = 4.387 Å and c = 11.869 Å (Ijjaali and Ibers, Acta Crystallographica C, 2002; COD 2012921). The relaxed volume is 1.3% smaller. In the measured cell, the relaxed fractional coordinates put every atom within 0.05 Å of its measured place."], "notes_on_the_results": {"notes": ["Relaxed Nd₂Te₃: space group Pnma, 20 atoms in the primitive cell, 31.30 Å³ per atom, 7.12 g/cm³", "Neighbours: Nd1 has 7 Te (3 at 3.14, 3 at 3.15 and 1 at 3.25 Å). Nd2 has 8 Te at 3.18 to 3.61 Å. Te1 has 5 Nd (2 at 3.14, 1 at 3.15 and 2 at 3.18 Å). Te2 has 5 Nd at 3.14 to 3.61 Å. Te3 has 5 Nd (2 at 3.15, 2 at 3.21 and 1 at 3.26 Å).", "Formation energy: −1.472 eV per atom, from double hcp Nd (space group P6_3/mmc) and trigonal Te (space group P3_121).", "Magnetism: no moments survive from a start with parallel spins. Nd's 4f moment is left out, since its 4f electrons are held in the core.", "Band gap (PBEsol): none, as the valence and conduction bands overlap, by at least 0.07 eV. The density of states at the Fermi level, averaged over about 0.1 eV, is 0.06 per eV per atom."]}, "run_times": {"this_calculation": ["The learned potential PET-OMat, first guess at the structure, which DFT may not use (20 atoms): 19 s on 4 vCPUs (Intel Xeon).", "Our DFT code, PBEsol single point, 5 runs (20 atoms): from 9 s (20 k-points, light settings) to 41 s (20 k-points, spin-polarised) on 4 vCPUs (AMD EPYC), summing to 2.2 min.", "Our DFT code, PBEsol single point (20 atoms, 144 k-points): 21 s on 16 vCPUs (Intel Xeon).", "Our DFT code, PBEsol relaxation (20 atoms, 32 k-points, 6 steps): 34 s on 16 vCPUs (AMD EPYC).", "Our DFT code, PBEsol single point with band energies, 3 runs (20 atoms, 84 k-points): from 18 s (bands at 22 k-points) to 28 s (bands at 75 k-points) on 16 vCPUs, summing to 66 s.", "Together these used 42 vCPU-minutes."]}}